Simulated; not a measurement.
{"formula": "CdTe", "space_group": "F-43m", "property": "the elastic constants, and the bulk, shear and Young's moduli", "method": {"name": "small strains, starting from the crystal as relaxed in LAK", "program": "VASP 6.6.1", "run_in": "LAK", "as_run": ["VASP strained the relaxed crystal, in LAK."], "in_general": "The cell is strained slightly along each independent direction, its atoms are relaxed, and the elastic constants are read from the stresses, in the ground state's own method and magnetic order. The moduli are Hill's means for a dense polycrystal at 0 K. They say how a perfect crystal gives at first, and nothing of when it yields or breaks. Our DFT code, VASP or ABINIT gives the forces and stresses, and our own scripts fit the constants to them. Outside our DFT code they also relax the atoms, and they correct VASP's stress for its cutoff."}, "notes": ["VASP strained the relaxed crystal, in LAK."], "structure": {"cell": {"a": 6.692}, "sites": [["Cd", "4a", 0, 0, 0], ["Te", "4c", 0.25, 0.25, 0.25]], "relaxed_in": "LAK", "starting_structure": "a measured one from the Crystallography Open Database"}, "values": {"bulk_modulus_in_GPa": 36, "shear_modulus_in_GPa": 13, "Young's_modulus_in_GPa": 35}, "notes_on_the_results": {"notes": ["Elastic constants in GPa (atoms relaxed under strains of about 1%): C₁₁ = 47.5, C₁₂ = 30.5, C₄₄ = 17.7.", "A polycrystal, by Hill's mean: bulk modulus 36.2 GPa, shear modulus 13.2 GPa, Young's modulus 35.3 GPa, Poisson's ratio 0.34."]}, "run_times": {"this_calculation": ["The learned potential PET-OMat, finite-difference Hessian to precondition DFT's relaxation, 2 runs (2 atoms): 7 to 8 s each on 4 vCPUs (AMD EPYC).", "VASP, LAK relaxation in a fixed cell for the elastic constants, 2 runs (2 atoms, 6×6×6 k-mesh): 2.1 min (2 steps) and 2.4 min (3 steps) on 4 vCPUs (AMD EPYC).", "Together these used 19 vCPU-minutes."]}}